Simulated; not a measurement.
{"formula": "Ba2BiAt", "space_group": "R-3m", "property": "relaxed structure and formation energy", "method": {"name": "r²SCAN+rVV10", "program": "dft", "known_error": "On compounds with a large volume per atom in our tests, it missed measured formation enthalpies by 0.06 eV per atom and volumes by 1.7% on average."}, "notes": ["A learned potential took the relaxation's first steps, and DFT finished it. No distortion of lower symmetry was looked for, except any that an order of spins or orbitals brings, so the crystal may be unstable against one.", "The values with spin–orbit coupling rest on a further run, with no atom moved. All the others leave it out. In our tests on four compounds of Pb, formation energies lay 0.12 eV per atom below measured enthalpies on average without the coupling, and 0.03 below with it.", "The hull is built from a list of measured and predicted phases of these elements, in the same method. Most of those were relaxed by a learned potential and then loosely by DFT, which in a few left the potential's cell as it was.", "Our list of phases has no other structure of this formula, so none was compared.", "Nearly all the compounds of At from which the hull is built are copies of like elements' compounds, so a missing competing phase is likelier than usual.", "Spin–orbit coupling, left out unless a result names it, is strong in At. In our r²SCAN tests it raised four astatides' formation energies by 0.2 eV per At atom, lowered KAtF₄'s by as much, and narrowed the astatides' gaps by up to 0.9 eV.", "Astatine has no stable isotope, so this crystal is radioactive.", "Its two gaps alone don't show whether spin–orbit coupling has inverted the bands.", "Without spin–orbit coupling, the gap in r²SCAN+rVV10 of a compound of Pb, Bi or Po can be far wider than the real one, as it is in PbTe and Bi₂Te₃.", "With spin–orbit coupling a gap in r²SCAN+rVV10 is usually too narrow, unless the bands are inverted, so it needn't be nearer the real one than the gap without."], "structure": {"cell": {"a": 5.129, "c": 25.035}, "sites": [["Ba", "6c", 0, 0, 0.261], ["Bi", "3a", 0, 0, 0], ["At", "3b", 0, 0, 0.5]], "relaxed_in": "r²SCAN+rVV10", "before_relaxation": {"source": "a guess, made by putting other elements into another crystal's structure, with its cell estimated from like compounds, by learned potentials and a fit to DFT's volumes", "space_group": "R-3m", "cell": {"a": 5.164, "c": 25.222}, "sites": [["Ba", "6c", 0, 0, 0.2623], ["Bi", "3a", 0, 0, 0], ["At", "3b", 0, 0, 0.5]]}}, "values": {"formation_energy_eV_per_atom": -1.49, "energy_above_hull_meV_per_atom": 0, "band_gap_eV": 1.15, "gap_is_direct": false, "least_direct_gap_eV": 1.22, "density_g_per_cm3": 6.06, "volume_Å3_per_atom": 47.52, "magnetic_order": "none", "formation_energy_with_spin_orbit_eV_per_atom": -1.426, "band_gap_with_spin_orbit_eV": 0.67, "least_direct_gap_with_spin_orbit_eV": 0.86, "dimensions_of_bonding": 3, "is_polar": false, "nearest_neighbours_Å": {"Ba–Bi": 3.47, "Ba–At": 3.79}, "neighbours": {"Ba": "3 Bi at 3.47 Å and 3 At at 3.79 Å", "Bi": "6 Ba at 3.47 Å [octahedron, angles 85 to 95°]", "At": "6 Ba at 3.79 Å [AtBa₆ octahedron, angles 85 to 95°]"}, "lowest_mixture_of_other_formulas": [{"formula": "Ba8Bi5At", "space_group": "I-4", "share_of_atoms": 0.7, "formation_energy_eV_per_atom": -1.313, "structure_is_by_analogy": true}, {"formula": "BaAt2", "space_group": "Pnma", "share_of_atoms": 0.3, "formation_energy_eV_per_atom": -1.819, "structure_is_by_analogy": true}], "energy_above_that_mixture_meV_per_atom": -25}, "notes_on_the_results": {"notes": ["The formation energy is relative to bcc Ba, rhombohedral Bi and solid At₂ (a calculated form, as the solid has never been made).", "The relaxed crystal is itself among the listed phases, one built by analogy with a form of Ba₂BiI.", "No moments survive from a start with parallel spins.", "The band gap is indirect, from Γ to the zone-boundary point k = (0, 0.5, 1). The least direct gap lies at the zone-boundary point k = (0, 0.5, 1). Here k is in the reciprocal axes of the conventional cell."]}, "run_times": {"relaxation_and_ground_state": ["The learned potential PET-MAD, first guess at the structure, which DFT may not use (4 atoms): 11 s on 4 vCPUs (Intel Xeon).", "r²SCAN+rVV10 single point, 2 runs (4 atoms): 8 s (32 k-points) and 21 s (49 k-points, spin-polarised) on 4 vCPUs (AMD EPYC).", "r²SCAN+rVV10 relaxation, 2 runs (4 atoms): 79 s (242 k-points, 7 steps) and 82 s (49 k-points, 12 steps) on 4 vCPUs (AMD EPYC).", "r²SCAN+rVV10 single point with band energies, 2 runs (4 atoms, 49 k-points): 11 s (bands at 8 k-points) and 14 s (bands at 36 k-points) on 4 vCPUs (AMD EPYC).", "r²SCAN+rVV10+SOC single point with band energies (4 atoms, 32 k-points, bands at 7 k-points): 27 s on 4 vCPUs (AMD EPYC).", "r²SCAN+rVV10+SOC single point with band energies (4 atoms, 32 k-points, with a search for the band edges over many further k-points): 38 s on 16 vCPUs (AMD EPYC).", "Together these used 27 vCPU-minutes."]}}